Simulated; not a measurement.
{"formula": "Fe3PdP4", "space_group": "Pm", "property": "magnetic ground state among collinear orders", "method": {"name": "r²SCAN", "program": "dft", "known_error": "On metals of V to Ni other than oxides and halides in our tests, it told rightly whether a magnet has a net moment or is an antiferromagnet in 82 of 96, made strong magnets' net moments 14% too large on average, and gave moments to 13 of 22 that have no magnetic order. Its competing phases and elements may have used any of our builds. Put on one zero, their energies agreed within 0.13 meV per atom in nine of ten, but about one magnetic run in fifty ended in another state."}, "notes": ["The moments are spins alone, and a site's is that within a sphere whose radius is about 0.4 of its atom's shortest bond.", "A label such as Fe1 counts that element's sites, in the structure's order.", "The polarisation is averaged over about 0.1 eV.", "Moments that are too large can reverse the polarisation's sign, as they do in iron.", "r²SCAN puts the magnetic metals Cr, Fe and Co too low in energy beside many of their compounds, so one that has been made can seem unstable, most of all where that element is among its competing phases.", "In our tests r²SCAN made most magnetic metals' net moments too large, a few by over half. A weak moment can be several times too large, and even a large one may not be real."], "caution": "Some of these results are doubtful; see the notes after them.", "structure": {"cell": {"a": 5.165, "b": 3.283, "c": 5.719, "beta": 91.09}, "sites": [["Fe", "1a", 0, 0, 0], ["Fe", "1a", 0.4955, 0, 0.9188], ["Fe", "1b", 0.4994, 0.5, 0.5213], ["Pd", "1b", 0.9986, 0.5, 0.4077], ["P", "1a", 0.3357, 0, 0.2846], ["P", "1a", 0.7795, 0, 0.6512], ["P", "1b", 0.2123, 0.5, 0.8046], ["P", "1b", 0.6717, 0.5, 0.1261]], "relaxed_in": "r²SCAN", "starting_structure": "a guess, made by putting other elements into another crystal's structure, and relaxing or resizing it with learned potentials"}, "values": {"magnetic_order": "ferromagnetic", "kind_of_order_is_decided_in_this_method": false, "net_moment_μB_per_formula_unit": 0.48, "magnetisation_T": 0.057, "site_moments_μB": {"Fe1": 0.91, "Fe2": -0.19, "Fe3": -0.11, "Pd": -0.04}, "spin_polarisation_at_fermi_level_percent": 27, "list_of_orders": [{"order": "parallel spins", "energy_meV_per_magnetic_atom": 0}, {"order": "spins opposed in none of the Fe1–Fe1 pairs at 3.28 Å, all at 5.16 Å and none at 5.72 Å (0.9 μB on only 1/3 of the Fe)", "energy_meV_per_magnetic_atom": 0.8}, {"order": "spins opposed in all of the Fe1–Fe2 pairs at 2.61 Å, none of the Fe1–Fe1 pairs at 3.28 Å, none at 5.16 Å and all at 5.72 Å", "energy_meV_per_magnetic_atom": 2.1}]}, "ground_state": {"method": "r²SCAN", "program": "dft", "energy_above_hull_meV_per_atom": 107}, "notes_on_the_results": {"notes": ["By their coarse meshes of k-points, the list's energies can be several meV off.", "The magnetic order is undecided, since the lowest states are too close to rank with confidence. One of them has opposed spins and no net moment, and the values are for another.", "This is the lowest state found from 29 collinear starts. The list's distances and energies, per magnetic atom, are from rougher runs with fewer k-points, on the structure relaxed from parallel spins. With the full k-points, and relaxed only where that promised a gain, the best other state lies 0.8 meV per magnetic atom higher. The list leaves out further states, from +5.3 up. The atoms that count as magnetic here are 1/3 of the Fe."]}}